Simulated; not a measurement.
{"formula": "CaSc5S6", "space_group": "C2/m", "property": "relaxed structure and formation energy", "method": {"name": "r²SCAN", "program": "dft", "known_error": "On compounds other than oxides and halides in our tests, it missed measured formation enthalpies by 0.06 eV per atom and volumes by 1.6% on average. Its competing phases and elements may have used any of our builds. Put on one zero, their energies agreed within 0.13 meV per atom in nine of ten, but about one magnetic run in fifty ended in another state."}, "notes": ["A learned potential took the relaxation's first steps, and DFT finished it. No distortion of lower symmetry was looked for, except any that an order of spins or orbitals brings, so the crystal may be unstable against one.", "The hull is built from a list of measured and predicted phases of these elements, in the same method. Most of those were relaxed by a learned potential and then loosely by DFT, which in a few left the potential's cell as it was.", "In our tests the cohesive energies of 22 transition metals missed by 0.4 eV per atom on average, and a compound carries its elements' errors in proportion.", "The states at the Fermi level are averaged over about 0.1 eV.", "A label such as Sc1 counts that element's sites, in the structure's order.", "The formation energy is relative to fcc Ca, hcp Sc (ferromagnetic in r²SCAN, unlike the real metal; the moments lower that metal by about 40 meV per Sc atom) and orthorhombic S₈.", "Our list of phases has no other structure of this formula, so none was compared."], "structure": {"cell": {"a": 6.46, "b": 11.184, "c": 6.471, "beta": 109.49}, "sites": [["Ca", "2a", 0, 0, 0], ["Sc", "2d", 0, 0.5, 0.5], ["Sc", "4g", 0, 0.3345, 0], ["Sc", "4h", 0, 0.1613, 0.5], ["S", "4i", 0.2576, 0, 0.7473], ["S", "8j", 0.2433, 0.3286, 0.7429]], "relaxed_in": "r²SCAN", "before_relaxation": {"source": "a calculated one from the Alexandria database", "space_group": "C2/m", "cell": {"a": 6.468, "b": 11.205, "c": 6.487, "beta": 109.44}, "sites": [["Ca", "2a", 0, 0, 0], ["Sc", "2d", 0, 0.5, 0.5], ["Sc", "4g", 0, 0.3335, 0], ["Sc", "4h", 0, 0.1618, 0.5], ["S", "4i", 0.2582, 0, 0.7475], ["S", "8j", 0.243, 0.3287, 0.7426]]}}, "values": {"formation_energy_eV_per_atom": -2.138, "energy_above_hull_meV_per_atom": 41, "cohesive_energy_eV_per_atom": 5.47, "band_gap_eV": 0.0, "states_at_fermi_level_per_eV_per_atom": 0.45, "unenhanced_sommerfeld_coefficient_mJ_per_K2_per_mol_of_atoms": 1.06, "density_g_per_cm3": 3.45, "volume_Å3_per_atom": 18.36, "magnetic_order": "none", "dimensions_of_bonding": 3, "is_polar": false, "nearest_neighbours_Å": {"Sc–S": 2.59, "Ca–S": 2.69}, "neighbours": {"Ca": "6 S (2 at 2.69 and 4 at 2.71 Å) [CaS₆ octahedron]", "Sc1": "6 S (2 at 2.59 and 4 at 2.64 Å) [ScS₆ octahedron, angles 87 to 93°]", "Sc2": "6 S (2 at 2.62, 2 at 2.64 and 2 at 2.65 Å) [ScS₆ octahedron]", "Sc3": "6 S (4 at 2.61 and 2 at 2.64 Å) [ScS₆ octahedron, angles 87 to 94°]", "S1": "5 Sc (1 at 2.59, 2 at 2.61 and 2 at 2.62 Å) and 1 Ca at 2.69 Å", "S2": "5 Sc (1 at 2.61, 3 at 2.64 and 1 at 2.65 Å) and 1 Ca at 2.71 Å"}, "shortest_distances_of_other_pairs_Å": {"Sc–Sc": 3.61, "Ca–Sc": 3.7}, "lowest_mixture_of_other_formulas": [{"formula": "ScS", "space_group": "P6_3/mmc", "share_of_atoms": 0.833, "formation_energy_eV_per_atom": -2.123, "structure_is_by_analogy": true}, {"formula": "CaS", "space_group": "Fm-3m", "share_of_atoms": 0.167, "formation_energy_eV_per_atom": -2.461, "structure_is_from": "the Materials Project"}], "energy_above_that_mixture_meV_per_atom": 41}, "notes_on_the_results": {"notes": ["Through its 6 S, Ca shares edges with 12 Sc, and corners with 6 Sc. Through their 6 S, Sc1 and Sc3 each share edges with 2 Ca and 10 Sc, and corners with 2 Ca and 4 Sc (Sc–S–Sc 176 to 177°). Through its 6 S, Sc2 shares edges with 3 Ca and 9 Sc, and corners with 6 Sc (Sc–S–Sc 176 to 177°).", "No lower state came from starting with parallel or opposed spins."]}, "run_times": {"relaxation_and_ground_state": ["The learned potential PET-MAD, first guess at the structure, which DFT may not use (12 atoms): 12 s on 4 vCPUs (AMD EPYC).", "r²SCAN single point, 2 runs (12 atoms): 11 s (36 k-points, spin-polarised) and 16 s (180 k-points, light settings) on 4 vCPUs (AMD EPYC).", "r²SCAN single point, 9 runs (12 atoms): from 8 s (180 k-points, spin-polarised, light settings) to 15 s (8×8×8 k-mesh) on 16 vCPUs (AMD EPYC), summing to 99 s.", "r²SCAN relaxation, 2 runs (12 atoms, 4 steps): 11 s (192 k-points) and 21 s (8×8×8 k-mesh) on 16 vCPUs (AMD EPYC).", "r²SCAN single point with band energies (12 atoms, 6×6×6 k-mesh, bands at 282 k-points): 15 s on 16 vCPUs (AMD EPYC).", "Together these used 42 vCPU-minutes."]}}